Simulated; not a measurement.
{"series": "Guests put into the same voids of amorphous WSi₂, in which only the guest changes", "guest": "Au", "host": "amorphous WSi₂", "what": "One extra Au atom, put in turn into each cell's roomiest void and the roomiest that lies 4.5 Å or more from that, and the lowest way that was found out of the place in which it comes to rest. That can be the site of a host atom, which it has pushed away. These are single hops, often uphill or with neighbours moving too, and not a path across the film.", "method": "Plane-wave PAW DFT in our DFT code, in neutral cells at the host's own lattice, with a Gaussian smearing of 0.1 eV and no vibrational terms. r²SCAN relaxed the atoms to about 0.025 eV/Å, and ran climbing-image elastic bands to 0.06, at the one k-point (¼, ¼, ¼) and without the program's default test that a top has only one unstable direction. Its energies are single points with a search for lower electronic states, on a shifted 2×2×2 mesh, with a smooth cutoff centred on 510 eV, and are extrapolated to no smearing. PBEsol and RPBE have the same structures, scaled to the host's volume in that functional, with no relaxation or search of their own, so a very low barrier can come out negative. They start from r²SCAN's state, or for a foreign guest from V to Ni afresh, with a moment on it.", "search": "The learned potential PET-MAD-S 1.6 let the guest fall, up to six times, to any lower state that it found within 2 Å or behind a barrier under 0.3 eV. It then pulled it in up to 16 directions until it rested in a well 2 Å or more away, and relaxed up to six of those paths. r²SCAN ran up to four of the lowest. From r²SCAN's start, another learned potential then made bands to up to 32 points around the guest, and r²SCAN ran up to three of the lowest. Where r²SCAN met a lower start, both searches proposed again from there, for up to six rounds in all. r²SCAN's lowest band from the last start that moves the guest 1.8 Å or more is given, with any that ends in a well preferred. In 3 of the voids a like guest's result pointed to a much lower path or site, so its path, or its whole structure with this guest in its place, was tried too, with more rounds from any lower start. ", "definitions": "The solution energy is the cell's with the guest, less the host's and that of an atom of the guest's element. Where the host relaxed to a lower state once the guest was taken out, that state is the reference (host_settled_by_eV). The barrier is the path's top over its start, and the top over the element is the sum of those two. Any settling of the glass along the path counts in its top and end. An element's reference is its crystal, relaxed in each functional: face-centred cubic Au. A rate is (kT/h) exp(−barrier/kT), with that prefactor assumed, for a guest that is already at the start. It ignores the hop back, and so is no rate of diffusion. Neighbours lie within 0.45 Å of the sum of the two covalent radii. Charges and volumes are Bader's, and are null where the program warned of unstable basins at or beside the guest, and for Be, whose charges proved erratic. Moments are Hirshfeld's, and in a host that is otherwise no magnet a small one on the cell alone may be an artefact. atoms_near lists those within 3.6 Å of the guest, by their x, y and z from it in Å. band is at the one k-point, and gives each image's distance of the guest from its start in Å, and its energy in eV. Of the other bands, an unfinished one was usually stopped as too high, so its top is no saddle, and one to no well ends under 0.05 eV below its top. band's_warnings are the program's own codes. estimated_change_at_a_relaxed_volume_eV comes from the pressures and the bulk modulus, and isn't included in any value.", "lab_check": "This missed its check. It rests on three loose measurements of Cu's activation energy, with a mark of 25% on average. The last probably includes the energy of solution, and our mean top over the element is 58% under it. We found no value that we could use for amorphous Ta–N, Ta–Si–N, Ti–Si–N, W–N or a carbide. In 32 scored cases in metallic glasses the same barrier was on average 53% off, and too low in all. So these single hops' barriers and rates shouldn't be taken for those of long-range diffusion. No solution energy was checked.", "known_errors": "Sites differ, so in nitrides and carbides a case's mean solution energy has a standard error of about 0.24 eV (34% of its typical size), and its mean barrier one of 0.23 eV (18%). In other hosts those are 0.16 eV (26%) and 0.18 eV (16%). A missed path leaves a barrier too high, and a missed site leaves a solution energy too high and usually its barrier too low. A settling of the glass that no run exposed counts as binding, and leaves a solution energy too low. The later rounds of the search lowered the first round's top by over 0.1 eV in 161 of 791 voids. In 5% of hops the motion across the top is chiefly the host's, so the barrier of the guest's own step may differ. In 15 cases, a search twice as hard from another seed moved 90 solution energies by a mean of 0.24 eV (31% of their mean size): 22 down and 14 up by over 0.1 eV, and at worst by 2.0. It moved 88 barriers by a mean of 0.29 eV (22% of their mean size): 22 down and 24 up by over 0.1 eV, and at worst by 2.5. It moved those 15 cases' mean barriers by a mean of 0.16 eV (12% of their mean size). Going from the one k-point to the mesh moved 1309 barriers of voids and vacancies by a mean of 0.05 eV (5% of their mean size), and a 3×3×3 mesh then moved 16 voids' barriers by a mean of 0.02 eV (1% of their mean size). VASP's r²SCAN, on the same structures, differed from 23 barriers by a mean of 0.005 eV (0.5% of their mean size). The test of a top's order left 13 voids' barriers unchanged, 12 of them in metallic glasses. Three more, in trial cells of nitrides, gave no comparison, as the repeat found a lower start. No larger cell was tried.", "the_host": {"cells": "3 periodic cells with no surface, chosen from four or five for a low energy and no strong Bragg peak, though so small a cell can be partly ordered or demixed. Learned potentials quenched them from the melt (NEP89, under 1 GPa, at about 2 and 10 K/ps). The learned PET-MAD-S 1.6 annealed each briefly and kept whichever of 580 or more local disturbances, swaps of unlike atoms among them, lowered it, and r²SCAN relaxed it to about zero stress. Such a glass can still settle further, and a deposited film can be more porous, less pure or crystalline.", "atoms_in_a_cell": {"Si": 72, "W": 36}, "in_r²SCAN_without_spin": {"density_g_cm3": 9.02, "one_cell's_rough_bulk_modulus_GPa": 180, "states_at_the_Fermi_level_per_eV_and_atom": 0.32, "mean_Bader_charges_e": {"Si": -0.1, "W": 0.2}}}, "over_the_voids": {"solution_energy_eV": {"count": 6, "mean": {"RPBE": 0.29}, "r²SCAN's_range": [-0.44], "r²SCAN's_standard_error": 0.22, "methods'_agreement_beyond_0.05_eV": {"on_each_member's_sign": {"agree": 4, "disagree": 1, "too_close_to_tell": 1}, "on_each_pair's_order": {"agree": 15, "disagree": 0}}}, "barrier_eV": {"count": 6, "mean": {"RPBE": 0.96}, "r²SCAN's_range": [0.42], "r²SCAN's_standard_error": 0.18, "methods'_agreement_beyond_0.05_eV": {"on_each_member's_sign": {"agree": 6, "disagree": 0}, "on_each_pair's_order": {"agree": 13, "disagree": 0, "too_close_to_tell": 2}}}, "top_over_the_element_eV": {"count": 6, "mean": {"r²SCAN": 1.39, "PBEsol": 1.16, "RPBE": 1.25}, "r²SCAN's_standard_error": 0.27, "methods'_agreement_beyond_0.05_eV": {"on_each_member's_sign": {"agree": 6, "disagree": 0}, "on_each_pair's_order": {"agree": 14, "disagree": 0, "too_close_to_tell": 1}}}}, "voids": [{"cell": 1, "barrier_eV": {"PBEsol": 0.86, "RPBE": 0.66}, "end_over_start_eV": {"PBEsol": -0.11}, "log10_of_the_hop's_rate_per_s": {"100 °C": {"r²SCAN": 3.5, "PBEsol": 1.2, "RPBE": 3.9, "spread": 2.7}, "400 °C": {"r²SCAN": 8.0, "PBEsol": 6.7, "RPBE": 8.2, "spread": 1.5}}, "host_settled_by_eV": {"r²SCAN": 0.21}, "in_r²SCAN": {"start's_distance_from_the_void_Å": 1.2, "at_the_start": {"neighbours": {"Si": {"count": 4, "shortest_Å": 2.42, "mean_Å": 2.48}, "W": {"count": 4, "shortest_Å": 2.85, "mean_Å": 3.09}}, "charge_e": -0.93, "volume_Å³": 20.5, "moment_μB": 0.0}, "host_atoms_displaced_over_1_Å_at_the_start": {"Si": 2}, "rise_in_the_cell's_pressure_on_insertion_GPa": 2.01, "estimated_change_at_a_relaxed_volume_eV": {"solution_energy": -0.15, "barrier": -0.12}, "at_the_top": {"neighbours": {"Si": {"count": 5, "shortest_Å": 2.3, "mean_Å": 2.54}, "W": {"count": 3, "shortest_Å": 2.71, "mean_Å": 2.92}}, "charge_e": -1.07, "volume_Å³": 20.5, "moment_μB": 0.0}, "moving_most_across_the_top": "the guest", "at_the_end": {"neighbours": {"Si": {"count": 6, "shortest_Å": 2.36, "mean_Å": 2.57}, "W": {"count": 4, "shortest_Å": 2.89, "mean_Å": 2.97}}, "charge_e": -1.23, "volume_Å³": 20.3, "moment_μB": 0.0}, "jump_Å": 2.41, "neighbours_left_behind": 4, "other_atoms_that_moved_over_1_Å": ["Si 1.4", "Si 1.3"], "band": [[0.0, 0.0], [0.4, 0.14], [0.7, 0.33], [1.3, 0.27], [1.0, 0.24], [1.0, 0.11], [1.3, 0.21], [2.0, 0.65], [2.4, 0.41], [2.4, 0.03], [2.4, -0.05]], "other_bands'_tops_eV": ["1.52", "1.64 (unfinished)", "1.64 (unfinished)"], "proposed_paths_that_gave_no_band": 1, "moved_with_spin": false, "rise_in_the_cell's_pressure_from_start_to_top_GPa": 0.81}}, {"cell": 1, "took_the_site_of_a_host_atom": "Si", "barrier_eV": {"PBEsol": 0.82, "RPBE": 0.81}, "end_over_start_eV": {"PBEsol": 0.82, "RPBE": 0.72}, "log10_of_the_hop's_rate_per_s": {"100 °C": {"r²SCAN": -2.3, "PBEsol": 1.8, "RPBE": 2.0, "spread": 4.3}, "400 °C": {"r²SCAN": 4.7, "PBEsol": 7.0, "RPBE": 7.1, "spread": 2.4}}, "in_r²SCAN": {"start's_distance_from_the_void_Å": 3.2, "at_the_start": {"neighbours": {"Si": {"count": 5, "shortest_Å": 2.43, "mean_Å": 2.6}, "W": {"count": 4, "shortest_Å": 2.95, "mean_Å": 3.02}}, "charge_e": -0.88, "volume_Å³": 20.4, "moment_μB": 0.0, "atoms_near": "Si 0.38 2.40 -0.09; Si -0.53 -1.10 -2.17; Si -0.31 -1.58 1.92; Si -2.43 -1.07 -0.65; Si 2.68 0.55 0.60; W 2.04 -1.83 1.10; W -0.49 -2.91 -0.36; Si -0.89 1.96 2.12; W -2.52 0.02 1.70; W 0.18 1.20 -2.88; Si 2.50 0.32 -2.17; Si -1.85 2.59 -1.44; Si 1.89 0.03 3.01"}, "host_atoms_displaced_over_1_Å_at_the_start": {"Si": 2}, "rise_in_the_cell's_pressure_on_insertion_GPa": 2.11, "estimated_change_at_a_relaxed_volume_eV": {"solution_energy": -0.12, "barrier": 0.01}, "at_the_top": {"neighbours": {"Si": {"count": 6, "shortest_Å": 2.37, "mean_Å": 2.56}, "W": {"count": 2, "shortest_Å": 2.79, "mean_Å": 2.95}}, "charge_e": -1.22, "volume_Å³": 20.6, "moment_μB": 0.0}, "moving_most_across_the_top": "the guest", "at_the_end": {"neighbours": {"Si": {"count": 5, "shortest_Å": 2.37, "mean_Å": 2.6}, "W": {"count": 4, "shortest_Å": 2.87, "mean_Å": 3.02}}, "charge_e": -0.98, "volume_Å³": 20.8, "moment_μB": 0.0}, "jump_Å": 2.16, "neighbours_left_behind": 6, "other_atoms_that_moved_over_1_Å": ["Si 1.4"], "band": [[0.0, 0.0], [0.3, 0.32], [0.4, 0.11], [0.9, 0.3], [1.6, 0.06], [1.6, 0.09], [1.5, 0.63], [1.6, 0.88], [1.8, 1.07], [2.2, 0.81], [2.2, 0.83]], "band's_warnings": ["neb_end_point"], "other_bands'_tops_eV": ["1.13", "1.79 (unfinished)", "2.47 (unfinished)"], "moved_with_spin": false, "rise_in_the_cell's_pressure_from_start_to_top_GPa": -0.06}}, {"cell": 2, "solution_energy_eV": {"r²SCAN": 0.19, "PBEsol": -0.13, "RPBE": 0.21}, "barrier_eV": {"r²SCAN": 1.08, "PBEsol": 1.09, "RPBE": 0.95}, "top_over_the_element_eV": {"r²SCAN": 1.27, "PBEsol": 0.96, "RPBE": 1.15}, "end_over_start_eV": {"r²SCAN": 0.13, "PBEsol": 0.33, "RPBE": 0.17}, "log10_of_the_hop's_rate_per_s": {"100 °C": {"r²SCAN": -1.8, "PBEsol": -1.8, "RPBE": 0.1, "spread": 1.9}, "400 °C": {"r²SCAN": 5.0, "PBEsol": 5.0, "RPBE": 6.1, "spread": 1.1}}, "host_settled_by_eV": {"r²SCAN": 0.26}, "in_r²SCAN": {"start's_distance_from_the_void_Å": 0.4, "at_the_start": {"neighbours": {"Si": {"count": 6, "shortest_Å": 2.56, "mean_Å": 2.67}, "W": {"count": 4, "shortest_Å": 2.96, "mean_Å": 3.02}}, "charge_e": -0.72, "volume_Å³": 19.5, "moment_μB": 0.0}, "host_atoms_displaced_over_1_Å_at_the_start": {}, "rise_in_the_cell's_pressure_on_insertion_GPa": 0.41, "estimated_change_at_a_relaxed_volume_eV": {"solution_energy": -0.02, "barrier": -0.09}, "at_the_top": {"neighbours": {"Si": {"count": 3, "shortest_Å": 2.39, "mean_Å": 2.52}, "W": {"count": 4, "shortest_Å": 2.71, "mean_Å": 2.83}}, "charge_e": -0.9, "volume_Å³": 21.5, "moment_μB": 0.0}, "moving_most_across_the_top": "Si, 2.6 Å from the guest", "at_the_end": {"neighbours": {"Si": {"count": 3, "shortest_Å": 2.36, "mean_Å": 2.59}, "W": {"count": 4, "shortest_Å": 2.72, "mean_Å": 2.8}}, "charge_e": -0.87, "volume_Å³": 21.7, "moment_μB": 0.0}, "jump_Å": 1.84, "neighbours_left_behind": 5, "other_atoms_that_moved_over_1_Å": ["Si 2.7", "Si 1.9"], "band": [[0.0, 0.0], [0.5, 0.2], [0.7, 0.17], [1.1, 0.46], [1.3, 0.52], [1.4, 0.82], [1.4, 0.97], [1.7, 1.13], [1.8, 0.82], [1.9, 0.53], [1.8, 0.18]], "other_bands'_tops_eV": ["1.80", "1.85", "1.94", "2.07 (unfinished)", "2.21 (unfinished)"], "moved_with_spin": false, "rise_in_the_cell's_pressure_from_start_to_top_GPa": 0.9}}, {"cell": 2, "took_the_site_of_a_host_atom": "Si", "solution_energy_eV": {"r²SCAN": -0.44, "PBEsol": -0.83, "RPBE": -0.49}, "barrier_eV": {"PBEsol": 1.43, "RPBE": 1.26}, "top_over_the_element_eV": {"PBEsol": 0.6, "RPBE": 0.78}, "end_over_start_eV": {"PBEsol": 1.17, "RPBE": 1.04}, "log10_of_the_hop's_rate_per_s": {"100 °C": {"r²SCAN": -5.2, "PBEsol": -6.4, "RPBE": -4.2, "spread": 2.2}, "400 °C": {"r²SCAN": 3.1, "PBEsol": 2.4, "RPBE": 3.7, "spread": 1.3}}, "host_settled_by_eV": {"r²SCAN": 0.13}, "in_r²SCAN": {"start's_distance_from_the_void_Å": 1.8, "at_the_start": {"neighbours": {"Si": {"count": 6, "shortest_Å": 2.48, "mean_Å": 2.64}, "W": {"count": 2, "shortest_Å": 2.84, "mean_Å": 2.91}}, "charge_e": -0.82, "volume_Å³": 20.3, "moment_μB": 0.0, "atoms_near": "Si 1.48 -1.99 -0.04; Si -2.41 0.62 0.49; Si -1.00 -2.32 0.55; Si 1.40 1.86 -1.25; Si -0.77 2.23 1.48; Si -1.30 0.75 -2.38; W 1.68 1.93 1.23; Si 0.44 0.12 2.92; W -2.34 -1.28 -1.35; Si 2.64 -0.36 1.87; Si -0.25 -2.59 -1.96; Si -1.81 -0.93 2.56; Si 3.24 0.49 -0.45"}, "host_atoms_displaced_over_1_Å_at_the_start": {"Si": 2}, "rise_in_the_cell's_pressure_on_insertion_GPa": 0.68, "estimated_change_at_a_relaxed_volume_eV": {"solution_energy": -0.05, "barrier": -0.05}, "at_the_top": {"neighbours": {"Si": {"count": 5, "shortest_Å": 2.36, "mean_Å": 2.55}, "W": {"count": 1, "shortest_Å": 2.71, "mean_Å": 2.71}}, "charge_e": -0.96, "volume_Å³": 21.9, "moment_μB": 0.0}, "moving_most_across_the_top": "the guest", "at_the_end": {"neighbours": {"Si": {"count": 6, "shortest_Å": 2.42, "mean_Å": 2.57}, "W": {"count": 4, "shortest_Å": 2.79, "mean_Å": 3.06}}, "charge_e": -1.12, "volume_Å³": 21.7, "moment_μB": 0.0}, "jump_Å": 2.07, "neighbours_left_behind": 3, "other_atoms_that_moved_over_1_Å": ["Si 1.0"], "band": [[0.0, 0.0], [0.0, 0.09], [0.0, 0.09], [0.0, 0.06], [0.3, 0.23], [0.7, 0.7], [1.0, 1.15], [1.4, 1.35], [1.7, 1.24], [1.9, 1.07], [2.1, 1.01]], "other_bands'_tops_eV": ["1.35", "1.35", "2.24 (unfinished)", "1.72 (unfinished)"], "moved_with_spin": false, "rise_in_the_cell's_pressure_from_start_to_top_GPa": 0.49}}, {"cell": 3, "doubts": ["Some of these results are doubtful; see the notes after them."], "solution_energy_eV": {"r²SCAN": 0.0, "PBEsol": -0.32, "RPBE": -0.08}, "barrier_eV": {"r²SCAN": 0.42, "PBEsol": 0.58, "RPBE": 0.37}, "top_over_the_element_eV": {"PBEsol": 0.26, "RPBE": 0.29}, "end_over_start_eV": {"r²SCAN": 0.32, "PBEsol": 0.48, "RPBE": 0.25}, "log10_of_the_hop's_rate_per_s": {"100 °C": {"r²SCAN": 7.2, "PBEsol": 5.1, "RPBE": 7.9, "spread": 2.8}, "400 °C": {"r²SCAN": 10.0, "PBEsol": 8.8, "RPBE": 10.4, "spread": 1.6}}, "in_r²SCAN": {"start's_distance_from_the_void_Å": 1.2, "at_the_start": {"neighbours": {"Si": {"count": 6, "shortest_Å": 2.44, "mean_Å": 2.53}, "W": {"count": 3, "shortest_Å": 2.92, "mean_Å": 3.08}}, "charge_e": -1.2, "volume_Å³": 20.6, "moment_μB": 0.0}, "host_atoms_displaced_over_1_Å_at_the_start": {"Si": 3, "W": 2}, "rise_in_the_cell's_pressure_on_insertion_GPa": 1.85, "estimated_change_at_a_relaxed_volume_eV": {"solution_energy": -0.1, "barrier": -0.12}, "at_the_top": {"neighbours": {"Si": {"count": 5, "shortest_Å": 2.35, "mean_Å": 2.46}, "W": {"count": 2, "shortest_Å": 2.77, "mean_Å": 2.84}}, "charge_e": -1.29, "volume_Å³": 21.3, "moment_μB": 0.0}, "moving_most_across_the_top": "Si, 8.1 Å from the guest", "at_the_end": {"neighbours": {"Si": {"count": 5, "shortest_Å": 2.39, "mean_Å": 2.54}, "W": {"count": 5, "shortest_Å": 2.91, "mean_Å": 2.99}}, "charge_e": -1.09, "volume_Å³": 20.2, "moment_μB": 0.0}, "jump_Å": 2.01, "neighbours_left_behind": 3, "other_atoms_that_moved_over_1_Å": ["Si 1.8", "Si 1.6", "W 1.2"], "band": [[0.0, 0.0], [0.3, 0.06], [0.3, 0.41], [0.3, 0.41], [0.3, 0.43], [0.1, 0.3], [0.4, 0.35], [1.2, 0.35], [1.5, 0.37], [2.0, 0.25]], "other_bands'_tops_eV": ["0.45", "1.55", "1.13 (unfinished)", "1.46 (unfinished)"], "moved_with_spin": false, "rise_in_the_cell's_pressure_from_start_to_top_GPa": 0.91}, "notes_on_the_results": {"doubts": ["The motion across the top is chiefly that of other atoms, so the barrier of the hopping atom's own step may differ."]}}, {"cell": 3, "solution_energy_eV": {"PBEsol": 0.2, "RPBE": 0.43}, "end_over_start_eV": {"PBEsol": 0.5, "RPBE": 0.53}, "log10_of_the_hop's_rate_per_s": {"100 °C": {"r²SCAN": -9.4, "PBEsol": -12.9, "RPBE": -10.2, "spread": 3.5}, "400 °C": {"r²SCAN": 0.8, "PBEsol": -1.1, "RPBE": 0.3, "spread": 1.9}}, "host_settled_by_eV": {"r²SCAN": 0.18}, "in_r²SCAN": {"start's_distance_from_the_void_Å": 0.5, "at_the_start": {"neighbours": {"Si": {"count": 5, "shortest_Å": 2.44, "mean_Å": 2.56}, "W": {"count": 5, "shortest_Å": 2.77, "mean_Å": 2.96}}, "charge_e": -0.94, "volume_Å³": 19.1, "moment_μB": 0.0}, "host_atoms_displaced_over_1_Å_at_the_start": {"Si": 2}, "rise_in_the_cell's_pressure_on_insertion_GPa": 1.41, "estimated_change_at_a_relaxed_volume_eV": {"solution_energy": -0.05, "barrier": -0.07}, "at_the_top": {"neighbours": {"Si": {"count": 4, "shortest_Å": 2.39, "mean_Å": 2.49}, "W": {"count": 4, "shortest_Å": 2.76, "mean_Å": 3.01}}, "charge_e": -0.89, "volume_Å³": 20.6, "moment_μB": 0.0}, "moving_most_across_the_top": "the guest", "at_the_end": {"neighbours": {"Si": {"count": 6, "shortest_Å": 2.52, "mean_Å": 2.7}, "W": {"count": 4, "shortest_Å": 2.76, "mean_Å": 2.82}}, "charge_e": -0.81, "volume_Å³": 18.2, "moment_μB": 0.0}, "jump_Å": 2.51, "neighbours_left_behind": 5, "other_atoms_that_moved_over_1_Å": ["Si 2.5"], "band": [[0.0, 0.0], [0.8, 0.21], [1.6, 0.08], [1.8, 0.53], [1.8, 0.93], [1.7, 0.84], [1.2, 1.14], [0.7, 1.63], [1.3, 1.4], [2.3, 0.81], [2.5, 0.74]], "other_bands'_tops_eV": ["0.34 (to no well)", "0.34 (to no well)", "2.07 (unfinished)", "2.29 (unfinished)", "2.55 (unfinished)", "3.30 (unfinished)"], "proposed_paths_that_gave_no_band": 1, "moved_with_spin": false, "rise_in_the_cell's_pressure_from_start_to_top_GPa": 0.76}}], "run_times": ["a search for paths on the learned potential PET-MAD-S 1.6 (109 atoms): 3,922 s on 16 vCPUs (AMD EPYC).", "r²SCAN relaxations and elastic bands in our DFT code, for a guest in a void, 25 runs (109 atoms): 11 to 146 s each on one H100.", "searches for saddles and their ends with a learned potential, and not DFT, 10 runs (109 atoms): 30 to 159 s each on one shared H100.", "searches for lower electronic states, and single points in r²SCAN, PBEsol and RPBE, in our DFT code, 11 runs (108 to 109 atoms): 25 to 72 s each on one H100.", "a search for paths on the learned potential PET-MAD-S 1.6, 4 runs (109 atoms): 2,096 to 3,097 s each on 4 vCPUs (AMD EPYC, AMD EPYC 9755).", "r²SCAN relaxation of an element's crystal in our DFT code (1 atoms): 7 s on 8 vCPUs (AMD EPYC).", "PBEsol relaxation of an element's crystal in our DFT code (1 atoms): 7 s on 8 vCPUs (AMD EPYC).", "RPBE relaxation of an element's crystal in our DFT code (1 atoms): 7 s on 8 vCPUs (AMD EPYC).", "searches for lower electronic states, and single points in r²SCAN, PBEsol and RPBE, in our DFT code, 2 runs (108 atoms): 21 to 27 s each on one H200."]}